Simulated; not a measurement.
{"formula": "RhNpRuO6", "space_group": "P-31c", "property": "Mössbauer parameters", "of": {"nucleus": "99Ru"}, "method": {"name": "r²SCAN", "program": "dft", "known_error": "In our tests its isomer shifts missed 11 measured ones by 0.06 mm/s on average, of a range of 1.9."}, "notes": ["The parameters are for atoms at rest. Velocities are for the γ ray of 89.4 keV. They are calculated without the U, on the structure and in the magnetic order that r²SCAN+U gave. The coupling is eQVzz, for the excited level's tabulated quadrupole moment Q of +231 mb (Stone, IAEA, INDC(NDS)-0833, 2021).", "The hyperfine field rests on the calculated magnetic order, leaves out its orbital and dipolar parts, which can be as large, and isn't given as a value. In our tests on two oxides, with parallel spins, it was 0.9 and 2.9 times the measured one.", "The isomer shift is against Ru metal, from the density at the nucleus by a straight line that is fitted to the measured shifts of 11 sites. Four of those are complex ions, which we calculated in salts of our own choice. We haven't compared this nucleus's calculated couplings with measured ones.", "Spin–orbit coupling is left out, which can move the gradients at and beside Np. In our tests it moved some heavy elements' by next to nothing, and Bi's in Bi₂Se₃ by over half.", "The gradients are those of the magnetic state, whose order, uneven filling of the orbitals or slight distortion can give a site a gradient or an asymmetry that the structure's symmetry forbids.", "The gradient at Ru depends on how its open d shell is filled, which spin–orbit coupling, left out here, can change. In our tests on four salts of Fe with nearly degenerate d orbitals, the splittings were mostly 1.6 to 3 times too large.", "The remaining notes are on the crystal's structure and ground state.", "The ground state's moments on neptunium are the spins alone, without the orbital moments that spin–orbit coupling brings. The real moments on neptunium, and their order, may be quite different, or they may vanish.", "r²SCAN+U can choose the wrong magnetic order, or give one to a crystal that really has none."], "caution": "The crystal's structure or ground state is in some doubt; see the notes after the results.", "structure": {"cell": {"a": 5.138, "c": 8.995}, "sites": [["Rh", "2c", "1/3", "2/3", 0.25], ["Np", "2d", "2/3", "1/3", 0.25], ["Ru", "2b", 0, 0, 0], ["O", "12i", 0.009, 0.331, 0.1242]], "relaxed_in": "r²SCAN+U (U = 1 eV on Np)", "starting_structure": "a calculated one from the Alexandria database"}, "values": {"sites": {"Ru": {"isomer_shift_mm_per_s": -0.49, "quadrupole_coupling_mm_per_s": 1.19, "Vzz_1e21_V_per_m2": 15.4, "asymmetry": 0, "Vzz_axis": "along c", "contact_hyperfine_field_T": null}}}, "ground_state": {"method": "r²SCAN+U", "program": "dft", "energy_above_hull_meV_per_atom": 148, "magnetic_order": "ferrimagnetic"}, "notes_on_the_results": {"notes": ["At Ru the calculation gives a contact hyperfine field of size 19.9 T.", "By Löwdin's projections, Ru's d orbitals hold 6.34 electrons, and dxy + dx²−y² − (dxz + dyz)/2 − dz² is +0.41, with z along the axis of Vzz. These counts move charge from anions to cations, so they compare only between sites with like neighbours, and to about 0.03 electron. A positive imbalance makes Vzz more positive, but uneven p orbitals, which aren't counted, often outweigh it.", "The remaining notes are on the crystal's structure and ground state.", "The electrons with a U may settle in several states, and this is the lowest that a search found in this cell.", "The crystal has moments on Ru, which has no U, and in our tests on such compounds so narrow a gap in r²SCAN+U was typically a seventh of HSE06's.", "The ground state leaves out spin–orbit coupling, which is strong on Ru, and can change or remove the moments, and with them the order and any gap."]}, "run_times": {"this_property": ["r²SCAN single point (18 atoms, 48 k-points, spin-polarised): 61 s on 4 vCPUs (Intel Xeon).", "r²SCAN single point, 2 runs (18 atoms, 320 k-points, spin-polarised): 44 to 49 s each on 16 vCPUs (Intel Xeon).", "r²SCAN single point with electric field gradients (18 atoms, 320 k-points, spin-polarised): 43 s on 16 vCPUs (Intel Xeon).", "Together these used 40 vCPU-minutes."]}}